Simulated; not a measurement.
{"formula": "C14H18N2O", "space_group": "P-1", "property": "orbital make-up of the electronic states", "method": {"name": "r²SCAN+rVV10, with Löwdin's projections of the states", "program": "our DFT code", "known_error": "In our tests on 61 crystals, our DFT code and VASP agreed within 0.05 eV on a centre and 1 point on a share nine times in ten, but another choice of orbitals often changes a share by 10 to 60% of itself, and typically moves a centre by 0.1 eV, or by 0.3 for an early metal's d and 0.7 for a metal's p."}, "notes": ["Our DFT code projects the states on free atoms' orbitals, made orthogonal by Löwdin's method, and our own script averages over energy, so counts and shares are approximate.", "A shell's centre is the mean energy of the middle 80% of its filled states, over all its element's atoms, and its marks are the means around their 10% and 90% points. Its count includes its share of the bonds, so a formally empty shell has one too.", "Energies are from the valence-band top, and states are counted down to −12 eV. A shell may have gaps between its marks, so its centre is a mean and needn't be a level. Weight in a distant band can pull a mark far out, and the centre too.", "The shares of the highest filled and the lowest empty state are means over any states that are degenerate with them. Those within 0.3 eV can differ, since a flatter band nearby can outweigh that state.", "The rest of the states lies in shells that aren't named, such as most elements' outer s, or in no orbital, as between the atoms.", "The remaining notes are on the crystal's structure and ground state.", "In a crystal of molecules, the gap in r²SCAN+rVV10 was typically 35 to 45% narrower than by G₀W₀ in our tests."], "caution": "Some of these results are doubtful; see the notes after them.", "structure": {"cell": {"a": 4.506, "b": 10.692, "c": 12.555, "alpha": 94.95, "beta": 93.28, "gamma": 103.3}, "sites": [["C", "2i", -0.0085, 0.1827, 0.4005], ["C", "2i", 0.0498, 0.3623, 0.8741], ["C", "2i", 0.0948, 0.7095, 0.035], ["C", "2i", 0.0856, 0.8516, 0.05], ["C", "2i", 0.107, 0.7006, 0.2345], ["C", "2i", 0.0995, 0.8431, 0.2514], ["C", "2i", 0.1958, 0.7401, 0.6477], ["C", "2i", 0.2504, 0.6325, 0.5876], ["C", "2i", 0.2376, 0.9167, 0.1588], ["C", "2i", 0.2687, 0.9043, 0.3574], ["C", "2i", 0.3169, 0.7689, 0.7545], ["C", "2i", 0.4224, 0.5554, 0.6332], ["C", "2i", 0.453, 0.4135, 0.2613], ["C", "2i", 0.506, 0.3062, 0.2011], ["H", "2i", 0.0002, 0.3506, 0.7006], ["H", "2i", 0.0173, 0.3358, 0.0429], ["H", "2i", 0.04, 0.4639, 0.8848], ["H", "2i", 0.1376, 0.1483, 0.7455], ["H", "2i", 0.1536, 0.1406, 0.9565], ["H", "2i", 0.1086, 0.2186, 0.4798], ["H", "2i", 0.157, 0.6103, 0.5046], ["H", "2i", 0.2151, 1.0163, 0.1704], ["H", "2i", 0.1969, 0.9035, -0.0141], ["H", "2i", 0.2937, 0.3624, 0.8764], ["H", "2i", 0.3337, 0.7025, 0.0342], ["H", "2i", 0.2685, 0.8507, 0.8013], ["H", "2i", 0.3463, 0.6938, 0.2399], ["H", "2i", 0.3358, 0.0596, 0.4725], ["H", "2i", 0.3135, 0.472, 0.2265], ["H", "2i", 0.4098, 0.2816, 0.1189], ["H", "2i", 0.4833, 0.9198, 0.1619], ["H", "2i", 0.4612, 0.4711, 0.5867], ["O", "2i", 0.4545, 0.8555, 0.4056], ["N", "2i", 0.0223, 0.0771, 0.3503], ["N", "2i", 0.2138, 0.0163, 0.401]], "relaxed_in": "r²SCAN+rVV10", "starting_structure": "a measured one from the Crystallography Open Database"}, "values": {"filled_shells": {"C 2p": {"electrons_per_atom": 2.9, "centre_eV": -4.99, "lower_mark_eV": -9.5, "upper_mark_eV": -1.8}, "H 1s": {"electrons_per_atom": 0.7, "centre_eV": -5.61, "lower_mark_eV": -10.2, "upper_mark_eV": -2.5}, "O 2p": {"electrons_per_atom": 4.7, "centre_eV": -3.5, "lower_mark_eV": -7.0, "upper_mark_eV": -0.8}, "N 2p": {"electrons_per_atom": 3.5, "centre_eV": -5.4, "lower_mark_eV": -10.7, "upper_mark_eV": -0.8}}, "shares_within_0.3_eV_of_the_valence_band_top_percent": {"C 2p": 53, "N 2p": 35, "O 2p": 11, "the rest": 1}, "shares_within_0.3_eV_of_the_conduction_band_bottom_percent": {"C 2p": 69, "N 2p": 21, "O 2p": 5, "H 1s": 1, "the rest": 4}, "shares_of_the_highest_filled_state_percent": {"C 2p": 54, "N 2p": 36, "O 2p": 9, "the rest": 1}, "shares_of_the_lowest_empty_state_percent": {"C 2p": 70, "N 2p": 21, "O 2p": 4, "H 1s": 1, "the rest": 4}}, "ground_state": {"method": "r²SCAN+rVV10", "program": "our DFT code", "energy_above_hull_meV_per_atom": 147, "magnetic_order": "none"}, "notes_on_the_results": {"notes": ["What a shell has below the lowest energy that is counted, as in the 2s bands of N, O and F, is left out, so its count can be short. That limit may run through a band here, so the marks and centres of H 1s and N 2p may depend on it.", "The remaining notes are on the crystal's structure and ground state.", "Its volume ends 8% smaller than in the measured structure from which it began. The calculation leaves out thermal and zero-point expansion."]}, "run_times": {"this_property": ["Our DFT code, r²SCAN+rVV10 single point with density of states (70 atoms, 54 k-points, 390-point k-mesh for the density of states): 4.0 min on 16 vCPUs (Intel Xeon)."]}}